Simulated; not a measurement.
{"formula": "PtP2", "space_group": "Pa-3", "property": "point defect", "of": {"defect": "O on P's site"}, "method": {"name": "HSE06 supercell at one k-point, with the atoms held where r²SCAN left them after a search in PBEsol, and corrected for its size", "program": "VASP 6.6.1, with our DFT code for the band gap and the permittivities, and pydefect 0.10.1 for the correction", "known_error": "Twenty donors' levels were 0.13 eV from measured ones on average, but the eight deeper than 0.1 eV were 0.3 off and the worst 1.2."}, "notes": ["Only the nearest neighbours are listed, so longer bonds may be left out.", "The remaining notes are on the crystal's structure and ground state.", "The gap in r²SCAN is typically 20 to 30% too narrow, by our tests."], "caution": "Some of these results are doubtful; see the notes after them.", "structure": {"cell": {"a": 5.725}, "sites": [["Pt", "4a", 0, 0, 0], ["P", "8c", 0.39, 0.39, 0.39]], "relaxed_in": "r²SCAN", "starting_structure": "a measured one from the Crystallography Open Database"}, "values": {"host_band_gap_eV": 1.68}, "ground_state": {"method": "r²SCAN", "program": "our DFT code", "energy_above_hull_meV_per_atom": 0, "magnetic_order": "none"}, "notes_on_the_results": {"notes": ["Charges from +1 to −3 were calculated, in a supercell of 48 atoms whose images lie 9.9 Å apart. There, at one mean-value k-point, away from Γ, VASP relaxed 19 defect structures with PBEsol, and then, with r²SCAN, the best at each charge that the defect held. A relaxation stops, often at its first step in the second functional, once it is predicted to gain under 4 meV more in the first or 8 meV in the second, and that gain is counted. One that runs out of steps may have up to 50 meV left. The size correction (after Kumagai and Oba) uses a static permittivity of 19.9.", "VASP then ran HSE06 on five of the defect's structures and on the perfect cell, with the atoms held. Those are the states that were stable in r²SCAN or might become so, and the hybrid hasn't tested any other charge. The valence-band top is the perfect cell's highest level, moved by r²SCAN's step from its k-point to the true top, and the gap of 1.7 eV is HSE06's by our DFT code. These values leave out spin–orbit coupling, which hardly changes the ground state's gap.", "As the Fermi level rises through the gap, the defect's charge goes from +1 to 0, then −1, then −2. (+1/0) lies 0.88 eV above the valence-band top and 0.80 eV below the conduction-band bottom. (0/−1) lies 1.15 eV above the valence-band top and 0.53 eV below the conduction-band bottom. (−1/−2) lies 1.35 eV above the valence-band top and 0.33 eV below the conduction-band bottom.", "Counting from the valence-band top, the study from r²SCAN's energies, in the same gap, has (+1/0) at 0.86 eV; (0/−1) at 1.14 eV.", "At a charge of +1, it has 1 P at 1.68 Å and 3 Pt at 2.52 Å, where P had 1 P at 2.18 Å and 3 Pt at 2.40 Å, and lies 0.3 Å off the site. At a charge of 0, with one unpaired electron and 31% of the atoms' spin on one Pt, it has 1 P at 1.66 Å and 2 Pt at 2.45 to 2.56 Å, where P had 1 P at 2.18 Å and 3 Pt at 2.40 Å (of which 1 Pt is now 2.60 Å away), and lies 0.3 Å off the site. At a charge of −1, it has 1 P at 1.64 Å and 1 Pt at 2.36 Å, where P had 1 P at 2.18 Å and 3 Pt at 2.40 Å (of which 2 Pt are now 2.61 to 2.70 Å away), and lies 0.4 Å off the site. At a charge of −2, with one unpaired electron and 37% of the atoms' spin on one Pt, it has 1 P at 1.60 Å and 1 Pt at 2.29 Å, where P had 1 P at 2.18 Å and 3 Pt at 2.40 Å (of which 2 Pt are now 2.75 to 2.80 Å away), and lies 0.5 Å off the site.", "At a charge of 0, HSE06 leaves a force of 0.8 eV/Å, net of any in the perfect cell, on an atom, so that state might gain up to some tenths of an eV by relaxing.", "The charge −1 is stable by only 0.10 eV, which is within this method's error, so it may not be stable at all.", "The remaining notes are on the crystal's structure and ground state.", "Learned potentials relaxed some other structures of this formula and put them higher, and DFT didn't calculate them, so one may still be lower."]}, "run_times": {"this_property": ["Our DFT code, r²SCAN single point (12 atoms, 54 k-points): 6 s on 4 vCPUs (AMD EPYC).", "Our DFT code, HSE06 single point with band energies (12 atoms, 5×5×5 k-mesh, bands at 4 k-points): 63 s on 16 vCPUs (AMD EPYC).", "Our DFT code, r²SCAN single point with band energies (12 atoms, 5×5×5 k-mesh, bands at 4 k-points): 5 s on 4 vCPUs (AMD EPYC).", "Our DFT code, r²SCAN DFPT Γ-point phonons, permittivity and Born charges with their ground state (12 atoms, 5×5×5 k-mesh, 8×8×8 k-mesh for the density and further k-points of its own for the field's response): 48 s on 16 vCPUs (AMD EPYC).", "pydefect, finite-size charge corrections, 26 runs: 2 to 4 s each on 4 vCPUs, summing to 56 s.", "Its runs, timed or not, include those on the perfect crystal, and the semilocal search for the defect's structures."]}}